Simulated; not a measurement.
{"formula": "SrPdSnGe2", "space_group": "I4mm", "property": "Mössbauer parameters", "of": {"nucleus": "119Sn"}, "method": {"name": "r²SCAN", "program": "dft", "known_error": "In our tests its isomer shifts missed 27 measured ones by 0.12 mm/s on average, and its splittings were typically a quarter off, and too large for tin(II)."}, "notes": ["The parameters are for atoms at rest. Velocities are for the γ ray of 23.87 keV. The splitting has the sign of eQVzz, for the excited level's tabulated quadrupole moment Q of −132 mb (Stone, IAEA, INDC(NDS)-0833, 2021).", "The isomer shift is against CaSnO₃ or SnO₂, from the density at the nucleus by a straight line that is fitted to the measured shifts of 27 sites. How well it ranks similar crystals hasn't been tested.", "Spin–orbit coupling is left out, which can move the gradients at and beside Sn. In our tests it moved some heavy elements' by next to nothing, and Bi's in Bi₂Se₃ by over half."], "structure": {"cell": {"a": 4.649, "c": 10.48}, "sites": [["Sr", "2a", 0, 0, 0], ["Pd", "2a", 0, 0, 0.3496], ["Sn", "2a", 0, 0, 0.6025], ["Ge", "4b", 0, 0.5, 0.2554]], "relaxed_in": "r²SCAN", "starting_structure": "a calculated one from the Open Quantum Materials Database"}, "values": {"sites": {"Sn": {"isomer_shift_mm_per_s": 2.04, "quadrupole_splitting_mm_per_s": 0.64, "Vzz_1e21_V_per_m2": -7.74, "asymmetry": 0, "Vzz_axis": "along c (towards a neighbouring Pd)"}}}, "ground_state": {"method": "r²SCAN", "program": "dft", "energy_above_hull_meV_per_atom": 31, "magnetic_order": "none"}, "notes_on_the_results": {"notes": ["By Löwdin's projections, Sn's valence shell holds 1.33 s and 2.61 p electrons, of which the p orbital along the axis of Vzz holds 0.94 electrons, and the two across it 0.84 each on average. These counts move charge from anions to cations, so they compare only between sites with like neighbours, and to about 0.03 electron. In our tests an imbalance of under 0.2 electron followed the gradient poorly. In a few test crystals an s electron was worth about +3.6 mm/s of shift, and a p electron −0.4."]}, "run_times": {"this_property": ["r²SCAN single point with electric field gradients (5 atoms, 3,888 k-points): 13 s on 16 vCPUs (AMD EPYC).", "r²SCAN single point with electric field gradients (5 atoms, 1,600 k-points): 25 s on 4 vCPUs (AMD EPYC).", "r²SCAN single point (5 atoms, 864 k-points): 19 s on 4 vCPUs (AMD EPYC).", "Together these used 6.4 vCPU-minutes."]}}